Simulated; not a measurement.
{"formula": "PdF4", "space_group": "Fdd2", "property": "electric field gradients and quadrupole couplings", "method": {"name": "r²SCAN", "program": "dft", "known_error": "In our tests on 74 crystals, 83 quadrupole couplings of various elements lay typically 10% from the measured ones, and within 25% four times in five, though small ones can be far off."}, "notes": ["The gradients are for atoms at rest. Vzz is the tensor's principal value of largest size. A site's number counts its element's sites in the structure's order.", "The remaining notes are on the crystal's structure and ground state.", "In our tests on compounds of Rh, Ir, Pd, Pt or Au with oxygen or a halogen, the gap in r²SCAN was typically 30 to 50% narrower than HSE06's, which may itself be too wide."], "values": {"sites": {"Pd": {"Vzz_1e21_V_per_m2": null}, "F1": {"Vzz_1e21_V_per_m2": 33.7, "asymmetry": 0.0, "Vzz_axis": "towards a neighbouring Pd"}, "F2": {"Vzz_1e21_V_per_m2": 20.8, "asymmetry": 0.68, "Vzz_axis": "at 16° to its shortest bond (to Pd)"}}}, "structure": {"cell": {"a": 9.159, "b": 9.426, "c": 5.793}, "sites": [["Pd", "8a", 0, 0, 0], ["F", "16b", 0.1132, 0.0894, 0.7807], ["F", "16b", 0.1144, 0.0915, 0.2589]], "relaxed_in": "r²SCAN", "starting_structure": "a calculated one from the Materials Project"}, "ground_state": {"method": "r²SCAN", "program": "dft", "energy_above_hull_meV_per_atom": 0, "magnetic_order": "none"}, "notes_on_the_results": {"notes": ["In 10²¹ V/m², Vzz comes out as −3.51 (asymmetry 0.34) at Pd. That isn't given as a value, since it's what is left of large parts that cancel, on which our codes have disagreed.", "By Löwdin's projections, F1's p orbital along the axis of Vzz holds 1.48 electrons, and the two across it 1.98 each on average; F2's p orbital along the axis of Vzz holds 1.65 electrons, and the two across it 1.92 each on average. These counts move charge from anions to cations, so they compare only between sites with like neighbours, and to about 0.03 electron. In our tests such counts followed large changes of a gradient, but not always those of about 10%.", "The remaining notes are on the crystal's structure and ground state.", "The crystal's relaxation began in space group Cc with 10 atoms in the primitive cell, and ended within 0.03 Å of the higher symmetry of space group Fdd2."]}, "run_times": {"this_property": ["r²SCAN single point with electric field gradients (10 atoms, 7×7×7 k-mesh): 13 s on 4 vCPUs (AMD EPYC).", "r²SCAN single point (10 atoms, 7×7×7 k-mesh): 23 s on 4 vCPUs (AMD EPYC).", "Together these used 2.4 vCPU-minutes."]}}